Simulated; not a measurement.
{"formula": "CsCd4As3", "space_group": "R-3m", "property": "orbital make-up of the electronic states", "method": {"name": "r²SCAN+rVV10, with Löwdin's projections of the states", "program": "our DFT code", "known_error": "In our tests on 61 crystals, our DFT code and VASP agreed within 0.05 eV on a centre and 1 point on a share nine times in ten, but another choice of orbitals often changes a share by 10 to 60% of itself, and typically moves a centre by 0.1 eV, or by 0.3 for an early metal's d and 0.7 for a metal's p."}, "notes": ["Our DFT code projects the states on free atoms' orbitals, made orthogonal by Löwdin's method, and our own script averages over energy, so counts and shares are approximate.", "A shell's centre is the mean energy of the middle 80% of its filled states, over all its element's atoms, and its marks are the means around their 10% and 90% points. Its count includes its share of the bonds, so a formally empty shell has one too.", "In our tests against measurement (in arXiv:1505.05245 and arXiv:2007.11150), r²SCAN put the d states of Zn and Cd 1.6 to 3.2 eV too high.", "Energies are from the Fermi level, and states are counted down to −17 eV. A shell may have gaps between its marks, so its centre is a mean and needn't be a level. Weight in a distant band can pull a mark far out, and the centre too.", "Densities of states are of both spins, and are converged to about 5%, except beside narrow peaks and in dips. Those at the Fermi level are averaged over about 0.1 eV, so beside a steep edge they take in its tail.", "The empty d shell of Cs isn't projected on, though those of Ca, Sr and Ba are. So the other atoms' figures take in part of that weight, and can read up to about a fifth higher than they would beside one of those three.", "The rest of the states lies in shells that aren't named, such as most elements' outer s, or in no orbital, as between the atoms. Most metals' empty p shells aren't projected on, so their neighbours' counts and shares take in part of that weight.", "These states are calculated without spin–orbit coupling, which would split Cs 5p."], "caution": "The crystal's structure or ground state is in some doubt; see the notes after the results.", "values": {"filled_shells": {"Cs 5p": {"electrons_per_atom": 6.0, "centre_eV": -9.41, "lower_mark_eV": -9.7, "upper_mark_eV": -8.8}, "Cd 4d": {"electrons_per_atom": 10.0, "centre_eV": -8.96, "lower_mark_eV": -9.4, "upper_mark_eV": -8.4}, "As 4s": {"electrons_per_atom": 1.8, "centre_eV": -10.71, "lower_mark_eV": -11.7, "upper_mark_eV": -6.2}, "As 4p": {"electrons_per_atom": 4.6, "centre_eV": -2.39, "lower_mark_eV": -5.5, "upper_mark_eV": -0.8}}, "states_at_the_fermi_level_per_eV_per_atom": 0.013, "mean_states_per_eV_per_atom_in_ranges_from_the_fermi_level": {"−1.5 to 0 eV": 0.41, "−0.3 to 0 eV": 0.068, "0 to 0.3 eV": 0.006, "0 to 1.5 eV": 0.11}, "shares_at_the_fermi_level_percent": {"As 4p": 88, "Cd 4d": 5, "As 4s": 1, "the rest": 7}, "states_at_the_fermi_level_per_eV_per_atom_of_its_element": {"Cd 4d": 0.001, "As 4s": 0.0, "As 4p": 0.03}}, "structure": {"cell": {"a": 4.489, "c": 38.111}, "sites": [["Cs", "3a", 0, 0, 0], ["Cd", "6c", 0, 0, 0.1964], ["Cd", "6c", 0, 0, 0.4164], ["As", "3b", 0, 0, 0.5], ["As", "6c", 0, 0, 0.2659]], "relaxed_in": "r²SCAN+rVV10", "starting_structure": "a calculated one from the Open Quantum Materials Database"}, "ground_state": {"method": "r²SCAN+rVV10", "program": "our DFT code", "energy_above_hull_meV_per_atom": 16, "magnetic_order": "none"}, "notes_on_the_results": {"notes": ["Within 1.5 eV of the Fermi level the density of states, per eV and atom and averaged over about 0.1 eV, is highest (0.67) at −1.10 eV. It stays above half of that from −2.73 to −0.53 eV, which reaches beyond those 1.5 eV. Within 1.5 eV of the Fermi level it is lowest (0.005) at +0.10 eV.", "The remaining notes are on the crystal's structure and ground state.", "The crystal lies 16 meV per atom above another structure of this formula, a measured one (COD 4326065) in space group P4/mmm.", "The ground state's bands, in r²SCAN+rVV10, touch or overlap only slightly, and that functional can close a real gap."]}, "run_times": {"this_property": ["Our DFT code, r²SCAN+rVV10 single point with density of states (8 atoms, 9×9×9 k-mesh, 17×17×17 k-mesh for the density of states): 24 s on 16 vCPUs (AMD EPYC)."]}}